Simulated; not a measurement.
{"formula": "CsNiAsF6", "space_group": "C2", "property": "effective masses", "method": {"name": "r²SCAN+U without spin–orbit coupling or phonons, as the bare bands' conductivity masses, averaged over each edge's carriers at 300 K", "program": "The DFT code and BoltzTraP2 26.3.1"}, "notes": ["A carrier's mass is the harmonic mean over directions.", "The distance to the next band is the least at one k-point, among the states within 0.1 eV of the edge.", "A density-of-states mass is that of one band with both spins which would hold as many carriers.", "The moments are held in their order, which a real crystal may have lost at 300 K. Another order, even of nearly the same energy, can halve or double a heavy mass.", "Values are capped at 50 mₑ. A heavier mass is only rough, and the interpolation's noise can make it far too light.", "These masses can depend strongly on the U, and with the same U two codes differed by a quarter in one of our tests. Real carriers in such a crystal may hop as small polarons, which are left out.", "Coordinates of k are in the reciprocal axes of the conventional cell.", "The remaining notes are on the crystal's structure and ground state.", "In our tests on five chlorides and bromides, the gap in r²SCAN with a U was up to 1.5 eV too narrow. We have tested no fluoride, whose gap may be several eV too narrow.", "r²SCAN+U can choose the wrong magnetic order, or give one to a crystal that really has none."], "caution": "Some of these results are doubtful; see the notes after them.", "structure": {"cell": {"a": 5.928, "b": 8.567, "c": 6.44, "beta": 92.85}, "sites": [["Cs", "2a", 0, 0, 0], ["Ni", "2b", 0, 0.6888, 0.5], ["As", "2b", 0, 0.3208, 0.5], ["F", "4c", 0.1195, 0.4853, 0.6556], ["F", "4c", 0.2188, 0.8333, 0.6622], ["F", "4c", 0.2809, 0.2009, 0.7138]], "relaxed_in": "r²SCAN+U (U = 2.4 eV on Ni)", "starting_structure": "a calculated one from the Alexandria database"}, "values": {"electron_mass_mₑ": 19, "electron_masses_by_direction_mₑ": {"along b": 10, "at 2° from the normal to the bc plane": 19, "at 2° from c": "over 50"}, "electron_density_of_states_mass_mₑ": 12, "effective_density_of_conduction_states_at_300_K_per_cm3": 9.9e+20, "conduction_bottom_at": "zone-boundary point k = (0, 1, 0.5)", "distance_to_the_next_conduction_band_of_its_spin_eV": 0.35, "distance_to_the_conduction_bottom_of_the_other_spin_eV": 0.84, "hole_mass_mₑ": 9.5, "hole_masses_by_direction_mₑ": {"normal to the bc plane": 4.4, "along b": 17, "along c": 35}, "hole_density_of_states_mass_mₑ": 7.4, "effective_density_of_valence_states_at_300_K_per_cm3": 5.1e+20, "valence_top_at": "zone-boundary point k = (0, 1, 0.5)", "distance_to_the_next_valence_band_of_its_spin_eV": 0.59, "distance_to_the_valence_top_of_the_other_spin_eV": 0.14}, "ground_state": {"method": "r²SCAN+U", "program": "dft", "energy_above_hull_meV_per_atom": 124, "magnetic_order": "ferromagnetic", "kind_of_order_is_decided_in_this_method": false}, "notes_on_the_results": {"notes": ["Electrons, whose edge lies at the zone-boundary point k = (0, 1, 0.5): 10.2 mₑ along b, 18.7 at 2° from the normal to the bc plane and 150 at 2° from c, with a harmonic mean of 18.9. Their density-of-states mass, that of one band with both spins which would hold as many carriers as all their valleys do, is 11.6 mₑ. At the edge's own wavevector, the next band of its spin lies 0.67 eV higher. Among the states within 0.1 eV of the edge, that vertical distance falls to about 0.35 eV. The other spin's edge lies about 0.84 eV higher.", "The remaining notes are on the crystal's structure and ground state.", "The magnetic order is undecided, since the lowest states are too close to rank with confidence.", "The gap depends on the order: in r²SCAN+U and on the same k-points, another state, with opposed spins and no net moment, has a gap that is 0.06 eV wider."], "on_the_method": {"known_error": "We have no test on magnets or on bands as narrow as its electrons' and holes', whose masses depend strongly on the functional and the U, and whose real carriers often hop as small polarons."}}, "run_times": {"this_property": ["r²SCAN+U single point with band energies, 5 runs (9 atoms, 240 k-points, spin-polarised): from 8 s (bands at 1 k-point) to 51 s (bands at 320 k-points) on 16 vCPUs, summing to 3.1 min.", "BoltzTraP2, band interpolation and Boltzmann transport (9 atoms, 4 bands, 366 irreducible k-points): 5 s on 4 vCPUs (AMD EPYC).", "Together these used 50 vCPU-minutes."]}}